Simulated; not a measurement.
{"material": "amorphous SiO₂/largely crystalline HfO₂ with an oxide layer of 50% B and 50% In", "family": "dipole layers between amorphous silica and largely crystalline hafnia", "design": {"dopant": "B", "codopant": "In", "share": 50}, "added_cations_1e14_per_cm2": {"B": 3.63, "In": 3.63}, "method": "Learned potentials made this structure. NEP89 quenched the two films, and PET-MAD relaxed them, and then, with every mass set to 25 u, melted the middle of the stack at 5000 K, held it at 3200 K for 4.5 ps, cooled it to 1400 K in 9 ps and then to 100 K, and relaxed it. r²SCAN at 500 eV (PAW, Γ point, dipole correction) then relaxed it for up to 12 steps, towards 0.12 eV/Å. Atoms tagged 0 stayed where the potentials put them, and those tagged 2 moved as one body. The undoped stacks' and crystalline oxides' values were calculated beforehand in the DFT code, with the same PAW files. A threshold shift is the vacuum step of a blank, which is the same stack with a layer of HfO₂, less this stack's.", "check_against_measurements": "This method missed its check: for six elements, differences between mean shifts were 0.32 V off, where 0.25 was allowed and predicting no change gives 0.44. That supports a large change's direction, and not its size. The other quantities are unchecked. No measured shift was compared for B. No measured shift was compared for In.", "limits": "There is no silicon channel, gate metal or fixed charge, and the layer was put at the interface by hand. The potentials have no explicit long-range electrostatics. PET-MAD's energies favour large dipoles more than r²SCAN's do, so it probably exaggerates differences between layers. The slab's free faces can set its gap. The melt's height is fixed by an assumed volume for each oxide, which the added thickness mostly repeats.", "note": "This is one small glass. Its step scatters from glass to glass by 0.6 to 1.2 V, depending on the layer, so only the mean of many is a prediction. A state's shares are as the DFT code divides it among the atoms, and another division would give other shares.", "zero_of_the_shifts": "The blank only adds HfO₂ to HfO₂, which should shift nothing, yet its vacuum step lies 0.26 ± 0.05 V from that of the stack with no layer, for an unknown cause. So the zero of these shifts is unsure by about that much, and those from the blank were mostly more negative than the measured ones. This layer's mean shift is negative from the blank and positive from the stack with no layer, so the calculation doesn't show which way it moves a threshold.", "threshold_shift_of_all_cells_V": {"mean": -0.071, "standard_error": 0.074, "cells": 126, "mean_from_the_stack_with_no_layer": 0.189}, "r2SCAN": {"vacuum_step_hafnia_less_silica_eV": -1.901, "slab_gap_eV": 2.492, "highest_filled_state_shares": {"O": 0.93, "Si": 0.07, "Hf": 0.0, "B": 0.0, "In": 0.0}, "lowest_empty_state_shares": {"O": 0.53, "Si": 0.01, "Hf": 0.05, "B": 0.02, "In": 0.4}, "threshold_shift_V": 0.275, "largest_force_left_eV_per_angstrom": 0.062, "dopants": {"B": {"effective_coordination_number": 2.97, "oxygen_bond_angstrom": 1.366, "share_of_its_oxygens_on_Si": 0.4, "share_of_its_oxygens_on_Hf": 0.2}, "In": {"effective_coordination_number": 4.33, "oxygen_bond_angstrom": 2.105, "share_of_its_oxygens_on_Si": 0.21, "share_of_its_oxygens_on_Hf": 0.57}}, "Si_O_Si_bridges": 43, "oxygens_on_one_Si": 9, "O_O_bonds": 0}, "structure_from_the_learned_potentials": {"cell_angstrom": [10.5, 10.5, 29.0], "elements": "O Si O O O O O O O O O O O Si Si Si O O Si Si O O O O Si Si O Si Si O Si O Si O O O O Si O Si Si O O O Si O O O O O Si O O O O O O O Si O Si O Si O O Si Si Si Si O O O O Hf O O O Hf O O O Hf O O Hf O O Hf Hf O O Hf O O O O Hf O O O O Hf Hf O Hf O Hf Hf O Hf O O O Hf O O Hf O O Hf O O O Hf Hf O Hf O O O O Hf Hf O O Hf O O O O O Hf O O O O O O B B B O O B O In O O O In O In O In", "tags": "10011000111011110011001000001110011011000111110101101001111000011100110012112122211122112221111112212122222121121222112122112111221221122111222111111111111111111111", "positions_angstrom": [[5.314, 7.514, 12.562], [8.002, 7.991, 6.154], [7.133, 3.147, 7.525], [7.818, 6.655, 9.588], [0.967, 5.623, 10.566], [8.863, 3.274, 5.617], [6.727, 7.056, 5.767], [1.797, 2.548, 8.604], [9.32, 6.588, 11.864], [4.177, 10.147, 14.292], [3.221, 6.746, 11.142], [3.029, 1.208, 6.69], [9.758, 8.975, 12.891], [5.977, 8.902, 12.051], [9.452, 2.95, 11.915], [3.882, 6.745, 12.632], [7.755, 9.486, 5.492], [6.931, 1.698, 5.268], [3.871, 3.823, 12.129], [3.366, 8.863, 14.875], [6.109, 5.636, 7.9], [7.339, 0.576, 7.628], [10.23, 2.394, 10.599], [2.779, 5.827, 8.505], [5.842, 5.8, 6.313], [6.678, 1.872, 8.395], [9.803, 2.257, 8.072], [6.895, 0.259, 6.069], [4.263, 8.833, 9.602], [1.038, 6.308, 13.206], [0.177, 5.689, 12.012], [10.271, 7.116, 8.285], [10.006, 3.238, 6.754], [1.862, 9.494, 14.943], [5.319, 3.108, 11.913], [5.298, 10.439, 6.072], [6.088, 4.953, 10.354], [6.564, 3.502, 10.947], [10.113, 4.796, 7.2], [2.876, 5.554, 6.906], [8.895, 7.682, 8.943], [6.866, 2.249, 9.936], [7.982, 3.593, 11.698], [5.019, 9.531, 10.88], [9.033, 8.196, 11.688], [9.245, 1.806, 13.088], [8.03, 8.326, 7.738], [3.221, 4.226, 10.683], [1.516, 6.285, 6.321], [6.26, 10.006, 13.233], [1.542, 9.555, 8.828], [4.183, 9.732, 8.237], [7.454, 8.519, 11.608], [0.881, 2.665, 6.105], [4.234, 6.1, 6.182], [9.489, 8.603, 10.154], [2.381, 2.293, 15.154], [2.614, 8.863, 9.846], [2.54, 5.61, 10.137], [3.01, 3.944, 6.712], [10.464, 6.344, 6.861], [6.355, 4.455, 5.497], [4.367, 0.51, 7.275], [10.337, 4.171, 12.475], [0.838, 0.338, 9.506], [6.275, 6.232, 9.359], [2.219, 2.569, 7.024], [7.271, 3.165, 5.912], [0.41, 1.891, 9.221], [5.17, 7.463, 9.429], [9.401, 7.14, 5.855], [5.075, 1.674, 8.178], [1.916, 9.876, 17.733], [9.173, 10.084, 23.304], [7.131, 1.796, 16.895], [7.461, 9.946, 19.898], [5.673, 8.62, 21.911], [9.258, 5.898, 19.657], [2.173, 0.843, 21.724], [2.174, 3.368, 21.913], [7.424, 0.877, 23.68], [7.326, 8.535, 18.437], [7.684, 4.976, 16.218], [9.117, 9.968, 17.892], [7.422, 7.502, 22.201], [3.922, 6.128, 23.672], [7.567, 8.539, 16.271], [3.861, 3.266, 18.316], [2.174, 10.085, 23.306], [3.924, 8.936, 23.732], [9.171, 0.838, 21.721], [5.712, 0.596, 19.648], [7.301, 1.937, 19.945], [10.438, 7.763, 16.08], [3.946, 4.71, 19.828], [7.407, 7.201, 20.1], [7.732, 3.7, 17.733], [3.924, 0.878, 23.676], [2.174, 8.618, 21.913], [9.09, 7.349, 18.235], [5.674, 6.094, 21.719], [2.248, 5.918, 19.615], [3.923, 2.253, 22.205], [9.173, 3.363, 21.916], [5.673, 4.837, 23.301], [7.42, 3.688, 23.731], [3.922, 7.504, 22.203], [0.498, 3.391, 18.571], [7.422, 8.936, 23.728], [4.005, 8.449, 18.26], [4.019, 2.002, 19.914], [0.424, 3.685, 23.731], [7.575, 4.733, 19.531], [5.674, 10.086, 23.304], [9.175, 8.615, 21.913], [0.42, 6.126, 23.681], [9.1, 0.765, 19.548], [3.942, 7.225, 20.045], [9.177, 6.087, 21.72], [2.074, 0.542, 19.563], [2.168, 6.092, 21.722], [3.924, 3.687, 23.73], [2.204, 4.479, 18.051], [0.412, 8.469, 18.255], [0.423, 7.498, 22.206], [2.171, 7.364, 18.177], [5.727, 5.737, 19.586], [2.006, 1.948, 18.026], [0.424, 8.934, 23.732], [7.423, 6.129, 23.672], [3.796, 9.961, 19.682], [2.173, 4.836, 23.304], [7.422, 2.25, 22.206], [0.43, 7.278, 20.012], [5.662, 4.15, 18.056], [0.424, 2.25, 22.205], [5.673, 3.37, 21.91], [4.738, 1.757, 17.054], [5.698, 7.192, 18.178], [0.433, 1.986, 20.103], [5.676, 0.844, 21.724], [9.173, 4.835, 23.304], [0.421, 0.875, 23.676], [0.502, 4.735, 20.048], [4.052, 5.185, 13.029], [9.333, 2.242, 18.101], [9.61, 4.751, 17.929], [5.715, 9.796, 18.083], [5.879, 1.427, 16.446], [2.136, 2.204, 13.83], [10.265, 1.334, 13.863], [3.143, 7.662, 13.781], [3.976, 8.384, 16.246], [5.496, 10.42, 14.264], [10.047, 0.794, 15.141], [8.272, 0.014, 16.01], [0.353, 9.957, 19.725], [2.926, 2.766, 12.873], [6.128, 0.602, 15.292], [0.597, 8.046, 14.136], [1.037, 1.475, 13.381], [1.607, 0.727, 16.169], [1.282, 9.175, 7.384], [8.687, 6.695, 16.203]]}, "structure_after_r2SCAN": {"cell_angstrom": [10.5, 10.5, 29.0], "elements": "O Si O O O O O O O O O O O Si Si Si O O Si Si O O O O Si Si O Si Si O Si O Si O O O O Si O Si Si O O O Si O O O O O Si O O O O O O O Si O Si O Si O O Si Si Si Si O O O O Hf O O O Hf O O O Hf O O Hf O O Hf Hf O O Hf O O O O Hf O O O O Hf Hf O Hf O Hf Hf O Hf O O O Hf O O Hf O O Hf O O O Hf Hf O Hf O O O O Hf Hf O O Hf O O O O O Hf O O O O O O B B B O O B O In O O O In O In O In", "tags": "10011000111011110011001000001110011011000111110101101001111000011100110012112122211122112221111112212122222121121222112122112111221221122111222111111111111111111111", "positions_angstrom": [[5.399, 7.509, 12.476], [8.002, 7.991, 6.154], [7.133, 3.147, 7.525], [7.816, 6.67, 9.603], [0.992, 5.643, 10.547], [8.863, 3.274, 5.617], [6.727, 7.056, 5.767], [1.797, 2.548, 8.604], [9.387, 6.698, 11.855], [4.155, 10.35, 14.096], [3.262, 6.787, 11.07], [3.029, 1.208, 6.69], [9.814, 9.114, 12.802], [6.022, 8.92, 11.984], [9.445, 3.069, 11.872], [3.932, 6.808, 12.551], [7.755, 9.486, 5.492], [6.931, 1.698, 5.268], [3.909, 3.89, 12.112], [3.377, 9.043, 14.673], [6.109, 5.636, 7.9], [7.339, 0.576, 7.628], [10.247, 2.529, 10.577], [2.779, 5.827, 8.505], [5.842, 5.8, 6.313], [6.678, 1.872, 8.395], [9.803, 2.257, 8.072], [6.895, 0.259, 6.069], [4.25, 8.852, 9.597], [1.129, 6.375, 13.144], [0.217, 5.757, 11.99], [10.271, 7.116, 8.285], [10.006, 3.238, 6.754], [1.864, 9.63, 14.759], [5.354, 3.163, 11.929], [5.298, 10.439, 6.072], [6.049, 4.994, 10.34], [6.56, 3.556, 10.918], [10.113, 4.796, 7.2], [2.876, 5.554, 6.906], [8.895, 7.682, 8.943], [6.858, 2.28, 9.933], [7.991, 3.718, 11.625], [5.031, 9.559, 10.854], [9.084, 8.296, 11.636], [9.206, 1.902, 13.012], [8.03, 8.326, 7.738], [3.259, 4.26, 10.662], [1.516, 6.285, 6.321], [6.288, 10.005, 13.178], [1.498, 9.612, 8.902], [4.183, 9.732, 8.237], [7.505, 8.592, 11.537], [0.881, 2.665, 6.105], [4.234, 6.1, 6.182], [9.526, 8.65, 10.095], [2.294, 2.443, 15.08], [2.604, 8.923, 9.884], [2.562, 5.627, 10.118], [3.01, 3.944, 6.712], [10.464, 6.344, 6.861], [6.355, 4.455, 5.497], [4.367, 0.51, 7.275], [10.316, 4.272, 12.491], [0.802, 0.392, 9.597], [6.268, 6.262, 9.346], [2.219, 2.569, 7.024], [7.271, 3.165, 5.912], [0.406, 1.934, 9.231], [5.176, 7.496, 9.401], [9.401, 7.14, 5.855], [5.075, 1.674, 8.178], [1.92, 9.947, 17.544], [9.168, 10.161, 23.07], [7.123, 1.849, 16.768], [7.459, 10.042, 19.659], [5.668, 8.697, 21.677], [9.249, 5.977, 19.43], [2.168, 0.92, 21.49], [2.169, 3.445, 21.679], [7.418, 0.954, 23.446], [7.309, 8.612, 18.217], [7.69, 5.022, 15.992], [9.125, 10.048, 17.668], [7.417, 7.579, 21.967], [3.916, 6.205, 23.438], [7.56, 8.611, 16.057], [3.848, 3.367, 18.106], [2.168, 10.162, 23.072], [3.919, 9.013, 23.498], [9.166, 0.914, 21.488], [5.707, 0.712, 19.404], [7.298, 2.036, 19.729], [10.436, 7.842, 15.916], [3.932, 4.8, 19.605], [7.39, 7.287, 19.87], [7.723, 3.777, 17.52], [3.918, 0.955, 23.442], [2.168, 8.695, 21.68], [9.065, 7.421, 18.01], [5.669, 6.171, 21.485], [2.238, 6.006, 19.378], [3.918, 2.33, 21.971], [9.168, 3.44, 21.682], [5.668, 4.914, 23.067], [7.415, 3.764, 23.497], [3.916, 7.581, 21.969], [0.494, 3.484, 18.353], [7.417, 9.013, 23.494], [3.992, 8.553, 18.041], [4.014, 2.1, 19.706], [0.419, 3.762, 23.497], [7.566, 4.826, 19.297], [5.669, 10.163, 23.07], [9.17, 8.692, 21.679], [0.415, 6.203, 23.447], [9.099, 0.84, 19.324], [3.935, 7.31, 19.811], [9.171, 6.164, 21.486], [2.062, 0.623, 19.367], [2.162, 6.169, 21.488], [3.919, 3.764, 23.497], [2.192, 4.576, 17.827], [0.399, 8.546, 18.028], [0.418, 7.575, 21.972], [2.169, 7.446, 17.94], [5.715, 5.824, 19.354], [2.008, 2.028, 17.84], [0.419, 9.011, 23.498], [7.417, 6.206, 23.438], [3.794, 10.056, 19.458], [2.168, 4.913, 23.07], [7.417, 2.327, 21.972], [0.419, 7.358, 19.77], [5.652, 4.235, 17.843], [0.418, 2.327, 21.971], [5.668, 3.447, 21.676], [4.734, 1.795, 16.934], [5.681, 7.272, 17.944], [0.434, 2.07, 19.878], [5.671, 0.921, 21.49], [9.168, 4.912, 23.071], [0.416, 0.952, 23.442], [0.496, 4.817, 19.828], [4.068, 5.262, 13.0], [9.329, 2.329, 17.902], [9.606, 4.838, 17.708], [5.714, 9.877, 17.866], [5.876, 1.493, 16.309], [2.101, 2.331, 13.75], [10.25, 1.43, 13.751], [3.19, 7.831, 13.594], [4.006, 8.559, 16.03], [5.488, 10.534, 14.121], [10.045, 0.862, 15.008], [8.259, 0.074, 15.811], [0.345, 10.035, 19.514], [2.954, 2.844, 12.836], [6.124, 0.717, 15.135], [0.65, 8.13, 14.007], [1.01, 1.62, 13.257], [1.571, 0.816, 16.023], [1.239, 9.255, 7.454], [8.664, 6.765, 15.98]]}, "run_times": ["melt and quench of 2 cells with the learned potential PET-MAD, 64 runs (164 atoms): 2,041 to 6,182 s each on 4 vCPUs (AMD EPYC, Intel Xeon).", "r²SCAN relaxation, 128 runs (164 atoms): 115 to 1,090 s each on 16 vCPUs (AMD EPYC, Intel Xeon).", "HSE06 single point, 4 runs (164 atoms): 442 to 849 s each on 16 vCPUs (AMD EPYC, Intel Xeon)."]}